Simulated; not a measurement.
{"formula": "BaAu2GeSe2S2", "space_group": "C2", "property": "spin–orbit splittings at the band edges", "method": {"name": "r²SCAN with spin–orbit coupling", "program": "dft", "known_error": "In our tests on 11 semiconductors with no atom heavier than tellurium, r²SCAN's split-off energies were typically 5% under the measured ones (in Carrier and Wei, arXiv:cond-mat/0403409), while its gaps are usually too narrow, and its spin splittings have had only one test against measurement (Sakano et al., arXiv:1205.3005)."}, "notes": ["The bands, and so the gap, were made self-consistent with spin–orbit coupling, with no atom moved.", "Coordinates of k are in the reciprocal axes of the conventional cell."], "caution": "The crystal's structure or ground state is in some doubt; see the notes after the results.", "values": {"r²SCAN_gap_without_the_coupling_eV": 0.97, "r²SCAN_gap_with_the_coupling_eV": 0.93, "valence_top_at": "near k = (0.96, 0, 0.04)", "conduction_bottom_at": "zone-boundary point k = (1, 0, 0)", "valence_spin_splitting_meV": 19, "valence_spin_splitting_coefficient_α_eV_Å": 0.29, "conduction_spin_splitting_meV": 0, "conduction_spin_splitting_coefficient_α_eV_Å": 0.14}, "structure": {"cell": {"a": 10.296, "b": 7.807, "c": 6.536, "beta": 127.5}, "sites": [["Ba", "2a", 0, 0, 0], ["Au", "4c", 0.1781, 0.4825, 0.16], ["Ge", "2b", 0, 0.487, 0.5], ["Se", "4c", 0.1684, 0.6654, 0.4557], ["S", "4c", 0.1619, 0.3191, 0.8477]], "relaxed_in": "r²SCAN+rVV10", "starting_structure": "a calculated one from the Open Quantum Materials Database"}, "ground_state": {"method": "r²SCAN+rVV10", "program": "dft", "energy_above_hull_meV_per_atom": 29, "magnetic_order": "none"}, "notes_on_the_results": {"notes": ["Without the coupling, neither edge is a threefold level that lies clear of the other bands, so no split-off energy is given.", "Spins at the valence edge: the band's two branches lie 19 meV apart. The edge lies 0.040 Å⁻¹ from the zone-boundary point k = (1, 0, 0), where time reversal makes them meet, and 5.8 meV higher than the band there. Near that point they part by 2αk, with a linear coefficient α of 0.29 eV Å roughly across [1 0 0] and 0.14 along it. The spins point towards the point or away from it, in a radial pattern, one way where k lies along [0 1 0] and the other way where it lies across that. Their component along any one axis makes up at most 50% of their squared length, with each direction of k weighted by its splitting squared. Rashba's pattern makes up 1% of the spins' squared length, with the same weights.", "Spins at the conduction edge: the band's two branches lie within 1 meV of each other. Near the zone-boundary point k = (1, 0, 0) they part by 2αk, with a linear coefficient α of 0.14 eV Å along [0 1 0], 0.11 along [1 0 3], and next to nothing at right angles to both. The spins turn the opposite way to k as k goes round the point, in Dresselhaus's pattern. Their component along any one axis makes up at most 57% of their squared length, with each direction of k weighted by its splitting squared. Rashba's pattern makes up 0% of the spins' squared length, with the same weights.", "The remaining notes are on the crystal's structure and ground state.", "At its size, the gap in r²SCAN+rVV10 is typically 20 to 40% too narrow, by our tests, and can be under half the real one."]}, "run_times": {"this_property": ["r²SCAN single point, 2 runs (8 atoms): 11 s (48 k-points) and 27 s (192 k-points) on 4 vCPUs (AMD EPYC).", "r²SCAN single point with band energies (8 atoms, 108 k-points, bands at 185 k-points): 16 s on 16 vCPUs (AMD EPYC).", "r²SCAN single point with band energies (8 atoms, 108 k-points, bands at 10 k-points): 21 s on 4 vCPUs (AMD EPYC).", "r²SCAN+SOC single point with band energies (8 atoms, 80 k-points, with a search for the band edges over many further k-points): 49 s on 16 vCPUs (AMD EPYC).", "Together these used 21 vCPU-minutes."]}}